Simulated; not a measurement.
{"series": "Core levels after adsorption of AlEt3 on hydroxylated crystalline oxides", "what_changes": "the oxide", "about": "These values are gathered from the members' own records, and the series may have further members that aren't given here. A pair of members is compared in the methods that have both. The methods disagree on it if two put it in opposite orders, each by more than any stated margin, and it's otherwise too close to tell if one is within that margin. Signs are counted likewise. A percentage is null where the mean size is within the margin. Agreement between methods doesn't show that they're right.", "quantities": [{"quantity": "Al 2p3/2 binding energy from the clean face's vacuum level, in eV", "methods_and_checks": ["Plane-wave PAW DFT in VASP 6.6.1, as the difference of total energies with and without a core hole, corrected on a surface for the hole's periodic images. Each functional takes the same structure, which r²SCAN+rVV10 in our DFT code relaxed, mostly from a learned potential's proposal. Each element's binding energies are tied to one measured line, so the functionals' agreement on their size shows little, and it's their changes between members that test them. The runs have a frozen core, and on our test molecules r²SCAN's 2p shifts of Al, Si, P and S were on average 6 to 7% larger than all-electron PySCF's, by up to 0.6 eV, and some metals' were off by as large a share or more. A small shift whose initial- and final-state parts nearly cancel can be off by a larger one. A member with unlike atoms of an element gives the sort that its note names. Unless the quantity names an element, that atom can be of another element from one member to the next, as the one that binds comes first. Outside metals each face has its own zero, its vacuum level, so a change of binding energy between faces includes that of their potentials, and spectra wouldn't show it as it stands. Members can differ in their site and coverage, and their own records have the known errors."], "members": [{"member": "hydroxylated α-Al₂O₃(0001), with 15.3 bridging OH per nm²", "note": "2p3/2 of Al in AlEt3, bonded to 3 C, and to O of the surface; its sort is unchecked against measurements", "r²SCAN": 76.64, "HSE06": 76.57, "PBEsol": 76.56}, {"member": "α-cristobalite SiO₂(101) with 4.9 single silanols per nm²", "note": "2p3/2 of Al in AlEt3, bonded to 3 C, and to O of the surface; its sort is unchecked against measurements", "r²SCAN": 77.53, "HSE06": 77.48, "PBEsol": 77.45}, {"member": "hydroxylated monoclinic ZrO₂(-111), with 4.5 bridging OH per nm²", "note": "2p3/2 of Al in AlEt3, bonded to 3 C, and to O of the surface; its sort is unchecked against measurements", "r²SCAN": 76.66, "HSE06": 76.59, "PBEsol": 76.59}, {"member": "hydroxylated monoclinic HfO₂(-111), with 2.3 terminal OH and 2.3 bridging OH per nm²", "note": "2p3/2 of Al in AlEt3, bonded to 3 C, and to O of the surface; its sort is unchecked against measurements", "r²SCAN": 77.33, "HSE06": 77.27, "PBEsol": 77.24}], "agreement": {"margin": 0.1, "all methods": {"on_each_member's_sign": {"agree": 4, "disagree": 0}, "on_each_pair's_order": {"agree": 5, "disagree": 0, "too_close_to_tell": 1}}, "HSE06 against r²SCAN": {"on_each_member's_sign": {"agree": 4, "disagree": 0}, "on_each_pair's_order": {"agree": 5, "disagree": 0, "too_close_to_tell": 1}, "mean_difference": -0.0625, "mean_absolute_difference_as_percent_of_the_mean_size": 0.1, "mean_absolute_difference_in_changes_between_members_as_percent_of_their_mean_size": 2.1}, "PBEsol against r²SCAN": {"on_each_member's_sign": {"agree": 4, "disagree": 0}, "on_each_pair's_order": {"agree": 5, "disagree": 0, "too_close_to_tell": 1}, "mean_difference": -0.08, "mean_absolute_difference_as_percent_of_the_mean_size": 0.1, "mean_absolute_difference_in_changes_between_members_as_percent_of_their_mean_size": 1.8}}}, {"quantity": "shift from free AlEt3's Al bonded to 3 C, in eV", "methods_and_checks": ["Plane-wave PAW DFT in VASP 6.6.1, as the difference of total energies with and without a core hole, corrected on a surface for the hole's periodic images. Each functional takes the same structure, which r²SCAN+rVV10 in our DFT code relaxed, mostly from a learned potential's proposal. Each element's binding energies are tied to one measured line, so the functionals' agreement on their size shows little, and it's their changes between members that test them. The runs have a frozen core, and on our test molecules r²SCAN's 2p shifts of Al, Si, P and S were on average 6 to 7% larger than all-electron PySCF's, by up to 0.6 eV, and some metals' were off by as large a share or more. A small shift whose initial- and final-state parts nearly cancel can be off by a larger one. A member with unlike atoms of an element gives the sort that its note names. Unless the quantity names an element, that atom can be of another element from one member to the next, as the one that binds comes first. Outside metals each face has its own zero, its vacuum level, so a change of binding energy between faces includes that of their potentials, and spectra wouldn't show it as it stands. Members can differ in their site and coverage, and their own records have the known errors."], "members": [{"member": "hydroxylated α-Al₂O₃(0001), with 15.3 bridging OH per nm²", "note": "2p3/2 of Al in AlEt3, bonded to 3 C, and to O of the surface; counted from free AlEt3's Al bonded to 3 C; its sort is unchecked against measurements", "r²SCAN": -2.27, "HSE06": -2.31, "PBEsol": -2.31}, {"member": "α-cristobalite SiO₂(101) with 4.9 single silanols per nm²", "note": "2p3/2 of Al in AlEt3, bonded to 3 C, and to O of the surface; counted from free AlEt3's Al bonded to 3 C; its sort is unchecked against measurements", "r²SCAN": -1.37, "HSE06": -1.4, "PBEsol": -1.42}, {"member": "hydroxylated monoclinic ZrO₂(-111), with 4.5 bridging OH per nm²", "note": "2p3/2 of Al in AlEt3, bonded to 3 C, and to O of the surface; counted from free AlEt3's Al bonded to 3 C; its sort is unchecked against measurements", "r²SCAN": -2.25, "HSE06": -2.29, "PBEsol": -2.29}, {"member": "hydroxylated monoclinic HfO₂(-111), with 2.3 terminal OH and 2.3 bridging OH per nm²", "note": "2p3/2 of Al in AlEt3, bonded to 3 C, and to O of the surface; counted from free AlEt3's Al bonded to 3 C; its sort is unchecked against measurements", "r²SCAN": -1.57, "HSE06": -1.6, "PBEsol": -1.64}], "agreement": {"margin": 0.1, "all methods": {"on_each_member's_sign": {"agree": 4, "disagree": 0}, "on_each_pair's_order": {"agree": 5, "disagree": 0, "too_close_to_tell": 1}}, "HSE06 against r²SCAN": {"on_each_member's_sign": {"agree": 4, "disagree": 0}, "on_each_pair's_order": {"agree": 5, "disagree": 0, "too_close_to_tell": 1}, "mean_difference": -0.035, "mean_absolute_difference_as_percent_of_the_mean_size": 1.9, "mean_absolute_difference_in_changes_between_members_as_percent_of_their_mean_size": 1.2}, "PBEsol against r²SCAN": {"on_each_member's_sign": {"agree": 4, "disagree": 0}, "on_each_pair's_order": {"agree": 5, "disagree": 0, "too_close_to_tell": 1}, "mean_difference": -0.05, "mean_absolute_difference_as_percent_of_the_mean_size": 2.7, "mean_absolute_difference_in_changes_between_members_as_percent_of_their_mean_size": 3.0}}}, {"quantity": "C 1s binding energy from the clean face's vacuum level, in eV", "methods_and_checks": ["Plane-wave PAW DFT in VASP 6.6.1, as the difference of total energies with and without a core hole, corrected on a surface for the hole's periodic images. Each functional takes the same structure, which r²SCAN+rVV10 in our DFT code relaxed, mostly from a learned potential's proposal. Each element's binding energies are tied to one measured line, so the functionals' agreement on their size shows little, and it's their changes between members that test them. The runs have a frozen core, and on our test molecules r²SCAN's 2p shifts of Al, Si, P and S were on average 6 to 7% larger than all-electron PySCF's, by up to 0.6 eV, and some metals' were off by as large a share or more. A small shift whose initial- and final-state parts nearly cancel can be off by a larger one. A member with unlike atoms of an element gives the sort that its note names. Unless the quantity names an element, that atom can be of another element from one member to the next, as the one that binds comes first. Outside metals each face has its own zero, its vacuum level, so a change of binding energy between faces includes that of their potentials, and spectra wouldn't show it as it stands. Members can differ in their site and coverage, and their own records have the known errors."], "members": [{"member": "hydroxylated α-Al₂O₃(0001), with 15.3 bridging OH per nm²", "note": "1s of C in AlEt3, bonded to 2 H, C and Al; its sort is unchecked against measurements", "r²SCAN": 287.55, "HSE06": 287.57, "PBEsol": 287.69}, {"member": "α-cristobalite SiO₂(101) with 4.9 single silanols per nm²", "note": "1s of C in AlEt3, bonded to 2 H, C and Al; its sort is unchecked against measurements", "r²SCAN": 288.46, "HSE06": 288.5, "PBEsol": 288.57}, {"member": "hydroxylated monoclinic ZrO₂(-111), with 4.5 bridging OH per nm²", "note": "1s of C in AlEt3, bonded to 2 H, C and Al, and to Zr of the surface; its sort is unchecked against measurements", "r²SCAN": 288.14, "HSE06": 288.19, "PBEsol": 288.22}, {"member": "hydroxylated monoclinic HfO₂(-111), with 2.3 terminal OH and 2.3 bridging OH per nm²", "note": "1s of C in AlEt3, bonded to 2 H, C and Al, and to Hf of the surface; its sort is unchecked against measurements", "r²SCAN": 288.67, "HSE06": 288.72, "PBEsol": 288.76}], "agreement": {"margin": 0.1, "all methods": {"on_each_member's_sign": {"agree": 4, "disagree": 0}, "on_each_pair's_order": {"agree": 6, "disagree": 0}}, "HSE06 against r²SCAN": {"on_each_member's_sign": {"agree": 4, "disagree": 0}, "on_each_pair's_order": {"agree": 6, "disagree": 0}, "mean_difference": 0.04, "mean_absolute_difference_as_percent_of_the_mean_size": 0.0, "mean_absolute_difference_in_changes_between_members_as_percent_of_their_mean_size": 2.7}, "PBEsol against r²SCAN": {"on_each_member's_sign": {"agree": 4, "disagree": 0}, "on_each_pair's_order": {"agree": 6, "disagree": 0}, "mean_difference": 0.105, "mean_absolute_difference_as_percent_of_the_mean_size": 0.0, "mean_absolute_difference_in_changes_between_members_as_percent_of_their_mean_size": 5.4}}}, {"quantity": "shift from free AlEt3's C bonded to 2 H, C and Al, in eV", "methods_and_checks": ["Plane-wave PAW DFT in VASP 6.6.1, as the difference of total energies with and without a core hole, corrected on a surface for the hole's periodic images. Each functional takes the same structure, which r²SCAN+rVV10 in our DFT code relaxed, mostly from a learned potential's proposal. Each element's binding energies are tied to one measured line, so the functionals' agreement on their size shows little, and it's their changes between members that test them. The runs have a frozen core, and on our test molecules r²SCAN's 2p shifts of Al, Si, P and S were on average 6 to 7% larger than all-electron PySCF's, by up to 0.6 eV, and some metals' were off by as large a share or more. A small shift whose initial- and final-state parts nearly cancel can be off by a larger one. A member with unlike atoms of an element gives the sort that its note names. Unless the quantity names an element, that atom can be of another element from one member to the next, as the one that binds comes first. Outside metals each face has its own zero, its vacuum level, so a change of binding energy between faces includes that of their potentials, and spectra wouldn't show it as it stands. Members can differ in their site and coverage, and their own records have the known errors."], "members": [{"member": "hydroxylated α-Al₂O₃(0001), with 15.3 bridging OH per nm²", "note": "1s of C in AlEt3, bonded to 2 H, C and Al; counted from free AlEt3's C bonded to 2 H, C and Al; its sort is unchecked against measurements", "r²SCAN": -1.81, "HSE06": -1.83, "PBEsol": -1.79}, {"member": "α-cristobalite SiO₂(101) with 4.9 single silanols per nm²", "note": "1s of C in AlEt3, bonded to 2 H, C and Al; counted from free AlEt3's C bonded to 2 H, C and Al; its sort is unchecked against measurements", "r²SCAN": -0.9, "HSE06": -0.9, "PBEsol": -0.91}, {"member": "hydroxylated monoclinic ZrO₂(-111), with 4.5 bridging OH per nm²", "note": "1s of C in AlEt3, bonded to 2 H, C and Al, and to Zr of the surface; counted from free AlEt3's C bonded to 2 H, C and Al; its sort is unchecked against measurements", "r²SCAN": -1.22, "HSE06": -1.2, "PBEsol": -1.26}, {"member": "hydroxylated monoclinic HfO₂(-111), with 2.3 terminal OH and 2.3 bridging OH per nm²", "note": "1s of C in AlEt3, bonded to 2 H, C and Al, and to Hf of the surface; counted from free AlEt3's C bonded to 2 H, C and Al; its sort is unchecked against measurements", "r²SCAN": -0.69, "HSE06": -0.68, "PBEsol": -0.72}], "agreement": {"margin": 0.1, "all methods": {"on_each_member's_sign": {"agree": 4, "disagree": 0}, "on_each_pair's_order": {"agree": 6, "disagree": 0}}, "HSE06 against r²SCAN": {"on_each_member's_sign": {"agree": 4, "disagree": 0}, "on_each_pair's_order": {"agree": 6, "disagree": 0}, "mean_difference": 0.0025, "mean_absolute_difference_as_percent_of_the_mean_size": 1.1, "mean_absolute_difference_in_changes_between_members_as_percent_of_their_mean_size": 3.5}, "PBEsol against r²SCAN": {"on_each_member's_sign": {"agree": 4, "disagree": 0}, "on_each_pair's_order": {"agree": 6, "disagree": 0}, "mean_difference": -0.015, "mean_absolute_difference_as_percent_of_the_mean_size": 2.2, "mean_absolute_difference_in_changes_between_members_as_percent_of_their_mean_size": 5.4}}}, {"quantity": "shift from free AlEt3's C bonded to 3 H and C, in eV", "methods_and_checks": ["Plane-wave PAW DFT in VASP 6.6.1, as the difference of total energies with and without a core hole, corrected on a surface for the hole's periodic images. Each functional takes the same structure, which r²SCAN+rVV10 in our DFT code relaxed, mostly from a learned potential's proposal. Each element's binding energies are tied to one measured line, so the functionals' agreement on their size shows little, and it's their changes between members that test them. The runs have a frozen core, and on our test molecules r²SCAN's 2p shifts of Al, Si, P and S were on average 6 to 7% larger than all-electron PySCF's, by up to 0.6 eV, and some metals' were off by as large a share or more. A small shift whose initial- and final-state parts nearly cancel can be off by a larger one. A member with unlike atoms of an element gives the sort that its note names. Unless the quantity names an element, that atom can be of another element from one member to the next, as the one that binds comes first. Outside metals each face has its own zero, its vacuum level, so a change of binding energy between faces includes that of their potentials, and spectra wouldn't show it as it stands. Members can differ in their site and coverage, and their own records have the known errors."], "members": [{"member": "hydroxylated α-Al₂O₃(0001), with 15.3 bridging OH per nm²", "note": "1s of C in AlEt3, bonded to 3 H and C; counted from free AlEt3's C bonded to 3 H and C; its sort is unchecked against measurements", "r²SCAN": -1.74, "HSE06": -1.74, "PBEsol": -1.74}, {"member": "α-cristobalite SiO₂(101) with 4.9 single silanols per nm²", "note": "1s of C in AlEt3, bonded to 3 H and C; counted from free AlEt3's C bonded to 3 H and C; its sort is unchecked against measurements", "r²SCAN": -0.91, "HSE06": -0.91, "PBEsol": -0.95}, {"member": "hydroxylated monoclinic ZrO₂(-111), with 4.5 bridging OH per nm²", "note": "1s of C in AlEt3, bonded to 3 H and C; the mean of 2 at -1.26 and 1 at -1.07 in r²SCAN; counted from free AlEt3's C bonded to 3 H and C; its sort is unchecked against measurements", "r²SCAN": -1.19, "HSE06": -1.19, "PBEsol": -1.2}, {"member": "hydroxylated monoclinic HfO₂(-111), with 2.3 terminal OH and 2.3 bridging OH per nm²", "note": "1s of C in AlEt3, bonded to 3 H and C; counted from free AlEt3's C bonded to 3 H and C; its sort is unchecked against measurements", "r²SCAN": -1.06, "HSE06": -1.05, "PBEsol": -1.07}], "agreement": {"margin": 0.1, "all methods": {"on_each_member's_sign": {"agree": 4, "disagree": 0}, "on_each_pair's_order": {"agree": 6, "disagree": 0}}, "HSE06 against r²SCAN": {"on_each_member's_sign": {"agree": 4, "disagree": 0}, "on_each_pair's_order": {"agree": 6, "disagree": 0}, "mean_difference": 0.0025, "mean_absolute_difference_as_percent_of_the_mean_size": 0.2, "mean_absolute_difference_in_changes_between_members_as_percent_of_their_mean_size": 1.1}, "PBEsol against r²SCAN": {"on_each_member's_sign": {"agree": 4, "disagree": 0}, "on_each_pair's_order": {"agree": 6, "disagree": 0}, "mean_difference": -0.015, "mean_absolute_difference_as_percent_of_the_mean_size": 1.2, "mean_absolute_difference_in_changes_between_members_as_percent_of_their_mean_size": 4.6}}}, {"quantity": "shift from the substrate's own line, of a surface atom that the species has changed, in eV", "methods_and_checks": ["Plane-wave PAW DFT in VASP 6.6.1, as the difference of total energies with and without a core hole, corrected on a surface for the hole's periodic images. Each functional takes the same structure, which r²SCAN+rVV10 in our DFT code relaxed, mostly from a learned potential's proposal. Each element's binding energies are tied to one measured line, so the functionals' agreement on their size shows little, and it's their changes between members that test them. The runs have a frozen core, and on our test molecules r²SCAN's 2p shifts of Al, Si, P and S were on average 6 to 7% larger than all-electron PySCF's, by up to 0.6 eV, and some metals' were off by as large a share or more. A small shift whose initial- and final-state parts nearly cancel can be off by a larger one. A member with unlike atoms of an element gives the sort that its note names. Unless the quantity names an element, that atom can be of another element from one member to the next, as the one that binds comes first. Outside metals each face has its own zero, its vacuum level, so a change of binding energy between faces includes that of their potentials, and spectra wouldn't show it as it stands. Members can differ in their site and coverage, and their own records have the known errors."], "members": [{"member": "hydroxylated α-Al₂O₃(0001), with 15.3 bridging OH per nm²", "note": "1s of surface O bonded to H and 2 Al, and to Al of the species; its sort is unchecked against measurements", "r²SCAN": 2.12, "HSE06": 2.13, "PBEsol": 1.95}, {"member": "α-cristobalite SiO₂(101) with 4.9 single silanols per nm²", "note": "1s of surface O bonded to H and Si, and to Al of the species; its sort is unchecked against measurements", "r²SCAN": 1.3, "HSE06": 1.29, "PBEsol": 1.21}, {"member": "hydroxylated monoclinic ZrO₂(-111), with 4.5 bridging OH per nm²", "note": "3d5/2 of surface Zr bonded to 6 O, and to C of the species; its own record has a doubt; its sort is unchecked against measurements. Its energy was slow to settle, probably as electrons drifted into a level that the hole pulls down, so every functional's value may include some or all of that transfer.", "HSE06": 0.07, "PBEsol": 0.01}, {"member": "hydroxylated monoclinic HfO₂(-111), with 2.3 terminal OH and 2.3 bridging OH per nm²", "note": "4f7/2 of surface Hf bonded to 6 O, and to C of the species; its sort is unchecked against measurements", "r²SCAN": 0.03, "HSE06": 0.05, "PBEsol": 0.0}]}]}